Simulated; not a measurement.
{"formula": "C12H24Br8Fe3N24", "space_group": "P-3", "property": "effective masses", "method": {"name": "r²SCAN+rVV10 without spin–orbit coupling or phonons, as the bare bands' conductivity masses, averaged over each edge's carriers at 300 K", "program": "The DFT code and BoltzTraP2 26.3.1"}, "notes": ["A carrier's mass is the harmonic mean over directions.", "The distance to the next band is the least at one k-point, among the states within 0.1 eV of the edge.", "The moments are held in their order, which a real crystal may have lost at 300 K. Another order, even of nearly the same energy, can halve or double a heavy mass.", "Values are capped at 50 mₑ. A heavier mass is only rough, and the interpolation's noise can make it far too light.", "The remaining notes are on the crystal's structure and ground state.", "Without a U, the gap in r²SCAN+rVV10 of a compound with moments on an open d shell can be several times too narrow.", "r²SCAN+rVV10 can choose the wrong magnetic order, or give one to a crystal that really has none."], "caution": "Some of these results are doubtful; see the notes after them.", "structure": {"cell": {"a": 12.533, "c": 6.673}, "sites": [["Fe", "1a", 0, 0, 0], ["Fe", "2d", "1/3", "2/3", 0.0402], ["C", "6g", -0.0019, 0.3777, 0.4028], ["C", "6g", 0.0336, 0.8058, 0.7975], ["N", "6g", 0.0308, 0.2908, 0.321], ["N", "6g", 0.0348, 0.143, 0.1663], ["N", "6g", 0.0693, 0.8574, 0.2656], ["N", "6g", 0.1403, 0.3007, 0.3589], ["H", "6g", 0.0086, 0.3799, 0.5648], ["H", "6g", 0.0593, 0.468, 0.3384], ["H", "6g", 0.0972, 0.6534, 0.6361], ["H", "6g", 0.1256, 0.8357, 0.8498], ["Br", "2d", "1/3", "2/3", 0.3896], ["Br", "6g", 0.1548, 0.493, 0.9197]], "relaxed_in": "r²SCAN+rVV10", "starting_structure": "a measured one from the Crystallography Open Database"}, "values": {"electron_mass_mₑ": 37, "electron_masses_by_direction_mₑ": {"in the ab plane": "over 50", "along c": 12}, "electron_density_of_states_mass_mₑ": 17, "effective_density_of_conduction_states_at_300_K_per_cm3": 1.8e+21, "conduction_bottom_at": "L", "distance_to_the_next_conduction_band_of_its_spin_eV": 0.0, "hole_mass_mₑ": "over 50", "hole_masses_by_direction_mₑ": {"in the ab plane": "over 50", "along c": 25}, "hole_density_of_states_mass_mₑ": 13, "effective_density_of_valence_states_at_300_K_per_cm3": 1.2e+21, "valence_top_at": "Γ", "distance_to_the_next_valence_band_of_its_spin_eV": 0.07}, "ground_state": {"method": "r²SCAN+rVV10", "program": "dft", "energy_above_hull_meV_per_atom": 274, "magnetic_order": "antiferromagnetic", "kind_of_order_is_decided_in_this_method": false}, "notes_on_the_results": {"notes": ["Electrons, whose edge lies at L: 19000 mₑ in the ab plane and 12.3 along c, with a harmonic mean of 36.8. Their density-of-states mass, with all bands and valleys, is 17.4 mₑ. Two bands of one spin meet at the edge, to within 5 meV.", "Holes, whose edge lies at Γ: 3300 mₑ in the ab plane and 24.8 along c, with a harmonic mean of 73. Their density-of-states mass, with all bands and valleys, is 12.8 mₑ. At the edge's own wavevector, the next band of its spin lies 0.11 eV lower. Among the states within 0.1 eV of the edge, that vertical distance falls to about 0.07 eV.", "The gap of these bands, 0.68 eV, is well under HSE06's, 2.32, but HSE06 can overstate the gaps of such compounds, so either may be the nearer.", "The remaining notes are on the crystal's structure and ground state.", "The magnetic order is undecided, since the lowest states are too close to rank with confidence."], "on_the_method": {"known_error": "We have no test on magnets or on crystals of molecules or on bands as narrow as its electrons' and holes', whose masses depend strongly on the functional, and whose real carriers often hop as small polarons."}}, "run_times": {"this_property": ["r²SCAN+rVV10 single point with band energies, 5 runs (71 atoms, 45 k-points, spin-polarised): from 28 s (bands at 1 k-point) to 21 min (bands at 320 k-points) on 16 vCPUs, summing to 32 min.", "BoltzTraP2, band interpolation and Boltzmann transport (71 atoms, 16 bands, 16 irreducible k-points): 4 s on 4 vCPUs (AMD EPYC).", "Together these used 8.6 vCPU-hours."]}}